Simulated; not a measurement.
{"step": "CCHCH2CCCH2CH2CO* + O* → CCHCHCCCH2CH2CO* + OH*", "face": "Ir(211)", "about": "Part of a network of reactions for the thermal atomic layer deposition of Ir on itself. The slab was cut from the crystal at rev-vdW-DF2's lattice (a = 3.859 Å), and is 8.5 Å thick, with its lowest 50% of atoms held. It has (111) terraces three atoms wide, between (100) steps. In rev-vdW-DF2's tests of this slab with Cl, CO and an adatom, a finer k-mesh than the energies' moved an energy of adsorption by up to 0.008 eV (0.4%), a wider cell (where the site was the same) by 0.009 eV (0.5%), and more held layers by 0.02 eV (1.2%), where the percentages are of those energies' mean size.", "method": "Plane-wave PAW DFT in our DFT code. rev-vdW-DF2 made the structures and vibrations, from starts that learned potentials proposed, and r²SCAN+rVV10, optB88-vdW and RPBE are single points on those structures. optB88-vdW is close kin to rev-vdW-DF2, so their agreement shows little, and RPBE has no dispersion, so it binds large fragments too weakly. A star marks what is adsorbed. Each fragment is alone in its cell on a clean face, where a film that grows is crowded and rough. Energies are electronic, with no zero-point energy unless they say so. The slab is Ir120, with its lowest 60 atoms held, in a cell of 1.82 nm² by 25 Å, with a dipole correction. Its k-mesh is 2×2 shifted for structures and 2×2 shifted for energies, which are extrapolated from a Gaussian smearing of 0.2 eV. Each energy had a search for lower electronic states. rev-vdW-DF2's also tested for a magnet, and the other methods have spin only where it found one. Wavenumbers are with the slab held still, so by the reduced mass the stretch of a bond to one of its atoms is too low, by up to about half where that atom is much the lighter. Reactants and products are each at their lowest found, and apart, from runs that aren't among those timed here. Atoms count as bonded within 1.22 times the sum of their covalent radii plus 0.1 Å, and hollows of different stacking aren't told apart.", "search": "The learned potential PET-MAD began 18 scans and 40 guesses with the bonds half made, and refined the lowest, which it also tried at 24 other places. Another learned potential climbed from 32 copies of the lowest tops. DFT tried 4 of the lowest paths, and a lower one may exist. Moves between sites and conformers are taken to be faster than the step. One calculator jumped between all these structures, which is the likely cause of any warning on its trajectory's energy.", "known_errors": ["Against 15 barriers of small molecules on Ru, Rh, Ir and NiAl, derived from measurements (three are those of functionals that match molecular beams, one of them RPBE), the mean absolute error was 0.41 eV (46% of the mean size) in rev-vdW-DF2, 0.50 (55%) in r²SCAN+rVV10, 0.35 (39%) in optB88-vdW and 0.16 (18%) in RPBE. On average rev-vdW-DF2 put the 7 from the gas 0.56 eV (77%) too low, the 5 splittings on the surface 0.29 eV (31%) too low and the 3 recombinations 0.28 eV (22%) too high. In rev-vdW-DF2, 29 differences between them of over 0.2 eV (0.87 on average) were 58% off, and 86% had the right sign. So rev-vdW-DF2 missed our pass mark (0.2 eV and 25%, with differences under 50% off and 85% right in sign). RPBE met it. Trends between faces are barely tested. No measured case had a halogen, a precursor or a large ligand, or was on Mo or a silicide.", "A random 162 steps were searched again on PET-MAD alone, about three times as hard and from another seed. In rev-vdW-DF2 its top was over 0.1 eV lower (about 14% of a typical barrier) in 24, and that much higher in 11. Only 10 of the lower ones were converged saddles that lead to the products, and those were at most 0.5 eV lower.", "As a test of the program alone, VASP made r²SCAN+rVV10 single points on the same structures for 1099 steps of smaller fragments without spin. Its barriers differed from our DFT code's by a mean 0.004 eV (0.6% of their mean size), and by at most 0.03."], "outcome": "The top is a saddle that was converged on DFT's forces, with a negative curvature along its mode. DFT relaxations from its two sides gave the structures before and after it. Those could stop at 0.05 eV/Å, so either may be a shelf and no true minimum.", "top_above_the_reactants_eV": {"rev-vdW-DF2": 1.32, "r²SCAN+rVV10": 1.39, "optB88-vdW": 1.38, "RPBE": 1.43, "range": "0.11 eV, 8% of their mean size (0.07 eV without RPBE)"}, "reaction_energy_eV": {"rev-vdW-DF2": -0.25, "r²SCAN+rVV10": -0.26, "optB88-vdW": -0.32, "RPBE": -0.35, "range": "0.10 eV, 34% of their mean size (0.07 eV without RPBE)", "signs": "agree"}, "rates": {"about": "By transition-state theory, at kT/h over the highest in free energy of the top and the two sides, with no tunnelling, diffusion or count of equivalent paths. Where two fragments meet, a constant is per site, and is to be multiplied by both coverages. The adsorbate's atoms vibrate harmonically on a rigid slab, with imaginary modes and those under 50 cm⁻¹ raised to that, which understates the entropy of what is loosely bound.", "°C": [200, 300, 400], "forward": {"rev-vdW-DF2_zero_point_change_to_the_top_eV": -0.14, "rev-vdW-DF2_prefactor_over_the_top_at_300_°C_per_s": "5.1e+12", "log10_rate_constant_per_s": {"rev-vdW-DF2": [0.1, 2.3, 3.9], "r²SCAN+rVV10": [-0.6, 1.7, 3.4], "optB88-vdW": [-0.5, 1.9, 3.5], "RPBE": [-1.0, 1.4, 3.1], "range": [1.1, 0.9, 0.8], "range_without_RPBE": [0.7, 0.6, 0.5]}}, "backward": {"rev-vdW-DF2_zero_point_change_to_the_top_eV": -0.12, "rev-vdW-DF2_prefactor_over_the_top_at_300_°C_per_s": "1.2e+12", "log10_rate_constant_per_s": {"rev-vdW-DF2": [-3.5, -0.8, 1.1], "r²SCAN+rVV10": [-4.3, -1.4, 0.6], "optB88-vdW": [-4.8, -1.8, 0.2], "RPBE": [-5.6, -2.6, -0.4], "range": [2.1, 1.8, 1.5], "range_without_RPBE": [1.3, 1.0, 0.9]}}}, "in_rev-vdW-DF2": {"apart": {"CCHCH2CCCH2CH2CO*": "C to 3 Ir; C to 1 Ir (×2); C to 2 Ir (×2); O to 1 Ir", "O*": "O to 2 Ir", "CCHCHCCCH2CH2CO*": "C to 3 Ir; C to 1 Ir (×2); C to 2 Ir; O to 1 Ir", "OH*": "O to 2 Ir"}, "along_the_path": {"before": {"eV_against_the_top_on_the_structures_mesh": -1.19, "parting_C4–H5_Å": 1.1, "forming_H5–O17_Å": 3.25, "bonded": "C to 3 Ir; C to 1 Ir (×2); C to 2 Ir (×2); O to 1 Ir; O to 2 Ir"}, "top": {"eV_against_the_top_on_the_structures_mesh": 0.0, "parting_C4–H5_Å": 1.41, "forming_H5–O17_Å": 1.26, "bonded": "C to 3 Ir; C to 1 Ir (×2); C to 2 Ir (×2); O to 1 Ir; O to 2 Ir"}, "after": {"eV_against_the_top_on_the_structures_mesh": -0.87, "parting_C4–H5_Å": 2.9, "forming_H5–O17_Å": 0.98, "bonded": "C to 3 Ir; C to 2 Ir (×2); C to 1 Ir; O to 1 Ir; O to 2 Ir"}}, "at_the_top": {"bonds_to_the_slab_Å": {"C1–Ir(s)": [1.99, 2.06, 2.1], "C2–Ir(s)": [2.3], "C7–Ir(s)": [2.06, 2.24], "C8–Ir(s)": [2.04, 2.21], "C15–Ir(s)": [1.98], "O16–Ir(s)": [2.13], "O17–Ir(s)": [1.98, 2.12]}, "own_bonds_Å": {"C1–C2": 1.43, "C2–C4": 1.47, "C4–C7": 1.46, "C7–C8": 1.42, "C8–C9": 1.51, "C9–C12": 1.54, "C12–C15": 1.51, "C15–O16": 1.26}, "bader_charge_e": -1.4, "bader_charges_e": {"C1": -0.36, "C2": -0.05, "C4": -0.1, "C7": -0.2, "C8": -0.2, "C9": 0.05, "C12": 0.03, "C15": 0.69, "O16": -1.04, "O17": -0.85}, "work_function_eV": {"clean": 5.53, "with_it": 4.91}, "d_band_centre_of_the_bonded_atoms_when_clean_eV": -2.08, "largest_move_of_a_slab_atom_Å": 0.2, "wavenumbers_cm-1": "1549i 75 117 156 180 205 275 286 302 356 369 382 393 433 455 473 485 489 582 592 610 634 737 774 816 878 919 936 964 1006 1050 1084 1112 1185 1195 1235 1245 1269 1291 1326 1349 1380 1401 1412 1437 2922 2937 2967 2971 3004 3008", "structure_Å": "C1 0.00 0.00 0.16; C2 0.81 0.26 1.32; H3 0.52 1.17 1.86; C4 1.84 -0.54 2.00; H5 2.87 0.42 2.01; H6 1.69 -0.72 3.08; C7 2.63 -1.51 1.24; C8 3.91 -2.01 1.63; C9 4.48 -2.06 3.02; H10 4.68 -1.05 3.40; H11 3.73 -2.52 3.69; C12 5.75 -2.93 3.00; H13 5.93 -3.48 3.94; H14 6.64 -2.32 2.78; C15 5.59 -3.89 1.84; O16 5.91 -5.11 1.95; O17 3.91 1.00 1.59; Ir(s) -0.67 1.37 -1.22; Ir(s) -0.12 -1.35 -1.30; Ir(s) 1.83 0.55 -0.73; Ir(s) 2.32 -2.24 -0.65; Ir(s) 4.24 -0.46 0.09; Ir(s) 4.79 -3.16 0.18; Ir(s) 5.34 -5.85 0.04; Ir(s) 3.68 2.27 0.08"}}, "notes": ["Whatever has over nine atoms other than H is in a wider cell than the rest. Each energy is taken against its own cell's clean slab."], "run_times": ["a search for a fragment's poses with the learned potential PET-MAD (136 atoms): 1,278 s on 16 vCPUs (AMD EPYC).", "a search for a step's saddles with the learned potential PET-MAD (137 atoms): 1,283 s on 16 vCPUs (AMD EPYC).", "rev-vdW-DF2 search for a saddle and its ends in our DFT code, with the learned potential PET-MAD choosing the steps, 2 runs (137 atoms): 1,800 to 2,870 s each on 16 vCPUs (AMD EPYC, Intel Xeon).", "rev-vdW-DF2 relaxation of a slab in our DFT code (120 atoms): 117 s on 16 vCPUs (AMD EPYC).", "rev-vdW-DF2 single point on a slab in our DFT code, with a search for lower electronic states, 3 runs (120 to 137 atoms): 74 to 692 s each on 16 vCPUs (AMD EPYC).", "r²SCAN+rVV10 single point on a slab in our DFT code, with a search for lower electronic states, 2 runs (120 to 137 atoms): 294 to 497 s each on 16 vCPUs (AMD EPYC).", "optB88-vdW single point on a slab in our DFT code, with a search for lower electronic states, 2 runs (120 to 137 atoms): 94 to 106 s each on 16 vCPUs (AMD EPYC).", "RPBE single point on a slab in our DFT code, with a search for lower electronic states, 2 runs (120 to 137 atoms): 81 to 93 s each on 16 vCPUs (AMD EPYC).", "searches for saddles and their ends with a learned potential, and not DFT (137 atoms): 18 s on one shared H100.", "rev-vdW-DF2 force constants of an adsorbate by finite differences in our DFT code, 3 runs (137 atoms): 1,925 to 2,931 s each on 16 vCPUs (AMD EPYC, Intel Xeon)."]}